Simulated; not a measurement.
{"formula": "CsOsF6", "space_group": "R-3m", "property": "magnetic ordering temperature, exchange couplings and magnons", "method": {"name": "r²SCAN fit to collinear orders' energies, with a classical Monte Carlo", "program": "The DFT code and UppASD 6.0.2", "known_error": "On insulators in our tests, it came within a quarter of the measured ordering temperature for 8 of 17, and was mostly too high."}, "notes": ["The couplings are from the energies of collinear orders, with the relaxed crystal held. 14 runs were made, in cells of up to 32 atoms. The k-meshes have 20 to 50 points.", "The magnons are from linear spin-wave theory without anisotropy.", "The Curie–Weiss temperature is much rougher than an ordering temperature, and can have the wrong sign where couplings compete.", "A coupling's neighbours are the number of such pairs that an atom of its first site has, on average.", "With the same couplings, quantum spins S would have mean-field and Curie–Weiss temperatures (S + 1)/S times as large as these classical ones.", "The values leave out spin–orbit coupling.", "The remaining notes are on the crystal's structure and ground state.", "With spin–orbit coupling a gap in r²SCAN is usually too narrow, so it needn't be nearer the real one than the gap without.", "The magnetic orders were compared without spin–orbit coupling, which is strong on Os, and can change which is lowest.", "r²SCAN can choose the wrong magnetic order, or give one to a crystal that really has none."], "caution": "The crystal's structure or ground state is in some doubt; see the notes after the results.", "structure": {"cell": {"a": 8.017, "c": 8.016}, "sites": [["Cs", "3a", 0, 0, 0], ["Os", "3b", 0, 0, 0.5], ["F", "18h", 0.11, 0.89, 0.6388]], "relaxed_in": "r²SCAN", "starting_structure": "a calculated one from the Alexandria database"}, "values": {"neel_temperature_K": 2.6, "mean_field_temperature_K": 3.5, "curie_weiss_temperature_K": -3.7, "model_keeps_the_order": true, "magnon_bandwidth_meV": 0.61, "fastest_magnon_speed_km_per_s": 0.3, "mean_spins_with_what_they_induce_μB": {"Os": 3.0}, "chief_couplings": [{"pair": "Os–Os", "distance_Å": 5.34, "neighbours": 6, "spins": "opposed", "J_meV": -0.15}, {"pair": "Os–Os", "distance_Å": 7.07, "neighbours": 6, "spins": "parallel", "J_meV": 0.0}, {"pair": "Os–Os", "distance_Å": 8.02, "neighbours": 2, "spins": "opposed", "J_meV": -0.01}]}, "ground_state": {"method": "r²SCAN", "program": "dft", "energy_above_hull_meV_per_atom": 0, "magnetic_order": "antiferromagnetic"}, "notes_on_the_results": {"notes": ["They are fitted to E = −Σ J e·e over pairs of unit vectors, so a positive J favours parallel spins. There are 4 couplings, out to 8.0 Å, which take in those of longer bonds. Of the couplings, 1 is too small to tell from none, and taken as none. The fit misses the energies by 0.00 meV per spin, where those energies span 0.94 meV per spin.", "All of one atom's couplings add up to: Os +0.91 meV. In such a sum each counts as positive where it favours this order. In the model, parallel spins lie 0.93 meV per spin above this order, with the structure held.", "In the model this order is stable against every small turn, so no spiral, canting or other order lies lower.", "The remaining notes are on the crystal's structure and ground state.", "Without a U, the gap in r²SCAN of a compound with moments on an open d shell can be several times too narrow."]}, "run_times": {"this_property": ["r²SCAN single point, 6 runs (16 atoms, spin-polarised): from 17 s (50 k-points) to 29 s (36 k-points) on 4 vCPUs (Intel Xeon), summing to 2.5 min.", "r²SCAN single point, 8 runs (32 atoms, spin-polarised): from 6 s (25 k-points) to 20 s (24 k-points) on 16 vCPUs (Intel Xeon), summing to 1.8 min.", "UppASD, classical Heisenberg Monte Carlo temperature scan with the model's ground state and spin waves (2 spins and 14 couplings per cell, supercells of some thousands of spins): 18 s on 16 vCPUs (AMD EPYC).", "Together these used 43 vCPU-minutes."]}}